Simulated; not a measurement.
{"formula": "Ba5Mg4Ga", "space_group": "P4/mmm", "property": "orbital make-up of the electronic states", "method": {"name": "r²SCAN, with Löwdin's projections of the states", "program": "our DFT code", "known_error": "In our tests on 61 crystals, our DFT code and VASP agreed within 0.05 eV on a centre and 1 point on a share nine times in ten, but another choice of orbitals often changes a share by 10 to 60% of itself, and typically moves a centre by 0.1 eV, or by 0.3 for an early metal's d and 0.7 for a metal's p."}, "notes": ["Our DFT code projects the states on free atoms' orbitals, made orthogonal by Löwdin's method, and our own script averages over energy, so counts and shares are approximate.", "A shell's centre is the mean energy of the middle 80% of its filled states, over all its element's atoms, and its marks are the means around their 10% and 90% points. Its count includes its share of the bonds, so a formally empty shell has one too.", "Energies are from the Fermi level, and states are counted down to −17 eV. A shell may have gaps between its marks, so its centre is a mean and needn't be a level. Weight in a distant band can pull a mark far out, and the centre too.", "Densities of states are of both spins, and are converged to about 5%, except beside narrow peaks and in dips. Those at the Fermi level are averaged over about 0.1 eV, so beside a steep edge they take in its tail.", "The rest of the states lies in shells that aren't named, such as most elements' outer s, or in no orbital, as between the atoms. Most metals' empty p shells aren't projected on, so their neighbours' counts and shares take in part of that weight.", "The empty d shell of Ba is projected on for the shares, and not for the counts.", "The d shell of Ba is wide enough to take in part of the neighbours' states, so its weight at the Fermi level can be too high.", "These states are calculated without spin–orbit coupling, which would split Ba 5p."], "values": {"filled_shells": {"Ba 5p": {"electrons_per_atom": 6.0, "centre_eV": -14.2, "lower_mark_eV": -14.4, "upper_mark_eV": -13.9}, "Ga 4s": {"electrons_per_atom": 1.8, "centre_eV": -5.53, "lower_mark_eV": -6.0, "upper_mark_eV": -4.2}, "Ga 4p": {"electrons_per_atom": 2.8, "centre_eV": -0.89, "lower_mark_eV": -4.0, "upper_mark_eV": -0.2}}, "states_at_the_fermi_level_per_eV_per_atom": 0.75, "mean_states_per_eV_per_atom_in_ranges_from_the_fermi_level": {"−1.5 to 0 eV": 0.71, "−0.3 to 0 eV": 0.84, "0 to 0.3 eV": 0.84, "0 to 1.5 eV": 0.78}, "shares_at_the_fermi_level_percent": {"Ba 5d": 60, "Ga 4p": 11, "the rest": 29}, "states_at_the_fermi_level_per_eV_per_atom_of_its_element": {"Ba 5d": 0.9, "Ga 4s": 0.029, "Ga 4p": 0.82}}, "structure": {"cell": {"a": 4.266, "c": 22.021}, "sites": [["Ba", "1a", 0, 0, 0], ["Ba", "2g", 0, 0, 0.2055], ["Ba", "2g", 0, 0, 0.4138], ["Mg", "2h", 0.5, 0.5, 0.1021], ["Mg", "2h", 0.5, 0.5, 0.3081], ["Ga", "1d", 0.5, 0.5, 0.5]], "relaxed_in": "r²SCAN", "starting_structure": "a calculated one from the Alexandria database"}, "ground_state": {"method": "r²SCAN", "program": "our DFT code", "energy_above_hull_meV_per_atom": 50, "magnetic_order": "none"}, "notes_on_the_results": {"notes": ["Within 1.5 eV of the Fermi level the density of states, per eV and atom and averaged over about 0.1 eV, is highest (1.20) at −0.40 eV. It stays above half of that from −0.97 to +0.88 eV. Within 1.5 eV of the Fermi level it is lowest (0.19) at the lower end of that range."]}, "run_times": {"this_property": ["Our DFT code, r²SCAN single point with density of states, 2 runs (10 atoms, 192 k-points, 768-point k-mesh for the density of states): 21 to 22 s each on 16 vCPUs (AMD EPYC).", "Of these, the runs added for the analysis of the shells (methods run: r²SCAN) used 5.6 vCPU-minutes.", "Of these, the runs added for the analysis of the Fermi level (methods run: r²SCAN) used 5.9 vCPU-minutes.", "A calculation may also rest on runs that weren't added for it."]}}